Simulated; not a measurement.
{"formula": "Ca3Y2NpN6", "space_group": "C2/m", "property": "relaxed structure and formation energy", "method": {"name": "r²SCAN", "program": "dft", "known_error": "On compounds of Pa to Cm in our tests, with or without rVV10, it missed over 50 measured formation enthalpies by 0.07 to 0.08 eV per atom and 147 volumes by 2.2% on average."}, "notes": ["A learned potential took the relaxation's first steps, and DFT finished it. No distortion of lower symmetry was looked for, except any that an order of spins or orbitals brings, so the crystal may be unstable against one.", "The values with spin–orbit coupling rest on a further run, with no atom moved and the spins started along c. All the others leave it out. With Pa to Cm we haven't tested the coupling's effect on the formation energy against measurement, and it can differ much between functionals and between programs.", "The hull is built from a list of measured and predicted phases of these elements, in the same method. Most of those were relaxed by a learned potential and then loosely by DFT, which in a few left the potential's cell as it was.", "In our tests the cohesive energies of 22 transition metals missed by 0.4 eV per atom on average, and a compound carries its elements' errors in proportion.", "In our tests the cohesive energies of Th to Cm missed by up to 1 eV per atom.", "A label such as Ca1 counts that element's sites, in the structure's order.", "The formation energy is relative to fcc Ca, hcp Y (ferromagnetic in r²SCAN, unlike the real metal; the moments lower that metal by about 40 meV per Y atom), α-Np and N₂ molecules.", "Our list of phases has no other structure of this formula, so none was compared.", "A partly filled 5f shell has several states in r²SCAN, and a calculation can end in one that is up to 0.1 eV per atom above the lowest, with another gap and another ranking of the magnetic orders.", "The moments on neptunium are the spins alone, without the orbital moment, which opposes the spin and is usually as large or larger. The real moments on neptunium, and their order, may be quite different, or they may vanish.", "Neptunium has no stable isotope, so this crystal is radioactive.", "With spin–orbit coupling a gap in r²SCAN is usually too narrow, so it needn't be nearer the real one than the gap without.", "r²SCAN can choose the wrong magnetic order, or give one to a crystal that really has none."], "structure": {"cell": {"a": 5.981, "b": 10.366, "c": 6.013, "beta": 109.44}, "sites": [["Ca", "2a", 0, 0, 0], ["Ca", "4g", 0, 0.3341, 0], ["Y", "4h", 0, 0.1669, 0.5], ["Np", "2d", 0, 0.5, 0.5], ["N", "4i", 0.2665, 0, 0.7145], ["N", "8j", 0.2277, 0.3458, 0.721]], "relaxed_in": "r²SCAN", "before_relaxation": {"source": "a calculated one from the Alexandria database", "space_group": "C2/m", "cell": {"a": 6.009, "b": 10.413, "c": 6.046, "beta": 109.44}, "sites": [["Ca", "2a", 0, 0, 0], ["Ca", "4g", 0, 0.3345, 0], ["Y", "4h", 0, 0.1669, 0.5], ["Np", "2d", 0, 0.5, 0.5], ["N", "4i", 0.2672, 0, 0.714], ["N", "8j", 0.2269, 0.3464, 0.7207]]}}, "values": {"formation_energy_eV_per_atom": -1.62, "energy_above_hull_meV_per_atom": 0, "cohesive_energy_eV_per_atom": 5.59, "band_gap_eV": 1.79, "gap_is_direct": true, "least_direct_gap_eV": 1.79, "density_g_per_cm3": 5.85, "volume_Å3_per_atom": 14.65, "magnetic_order": "antiferromagnetic", "kind_of_order_is_decided_in_this_method": true, "net_moment_μB_per_formula_unit": 0.0, "formation_energy_with_spin_orbit_eV_per_atom": -1.641, "band_gap_with_spin_orbit_eV": 1.64, "dimensions_of_bonding": 3, "is_polar": false, "nearest_neighbours_Å": {"Np–N": 2.19, "Y–N": 2.41, "Ca–N": 2.49}, "neighbours": {"Ca1": "6 N (4 at 2.49 and 2 at 2.70 Å) [CaN₆ octahedron, angles 80 to 100°]", "Ca2": "6 N (2 at 2.49, 2 at 2.50 and 2 at 2.67 Å) [CaN₆ octahedron, angles 79 to 97°]", "Y": "6 N (2 at 2.41 and 4 at 2.42 Å), 3 Y (2 at 3.45 and 1 at 3.46 Å), 3 Np at 3.45 Å and 6 Ca (2 at 3.46 and 4 at 3.47 Å) [YN₆ octahedron, angles 79 to 96°]", "Np": "6 N (2 at 2.19 and 4 at 2.23 Å), 6 Y at 3.45 Å and 6 Ca at 3.46 Å [NpN₆ octahedron]", "N1": "1 Np at 2.19 Å, 2 Y at 2.41 Å and 3 Ca (2 at 2.50 and 1 at 2.70 Å)", "N2": "1 Np at 2.23 Å, 2 Y at 2.42 Å and 3 Ca (2 at 2.49 and 1 at 2.67 Å)"}, "shortest_distances_of_other_pairs_Å": {"Ca–Ca": 3.44}, "lowest_mixture_of_other_formulas": [{"formula": "Ca3NpN4", "space_group": "P2/c", "share_of_atoms": 0.667, "formation_energy_eV_per_atom": -1.419, "structure_is_from": "Alexandria"}, {"formula": "YN", "space_group": "Fm-3m", "share_of_atoms": 0.333, "formation_energy_eV_per_atom": -1.959, "structure_is_from": "the Materials Project"}], "energy_above_that_mixture_meV_per_atom": -21}, "notes_on_the_results": {"notes": ["Through its 6 N, each Ca shares edges with 6 Ca, 4 Y and 2 Np, and corners with 4 Y and 2 Np. Through its 6 N, Y shares edges with 6 Ca, 3 Y and 3 Np, and corners with 6 Ca. Through its 6 N, Np shares edges with 6 Ca and 6 Y, and corners with 6 Ca.", "The relaxed crystal is itself among the listed phases, one from Alexandria.", "Its gap is called direct or indirect in the zone of the magnetic cell, which is twice as large as the crystal's primitive cell and folds its bands. r²SCAN puts the filled 5f levels of neptunium too high and the empty ones too low, so the real gap may be much wider than r²SCAN's."]}, "run_times": {"relaxation_and_ground_state": ["The learned potential PET-OMat, first guess at the structure, which DFT may not use (12 atoms): 8 s on 4 vCPUs (Intel Xeon).", "r²SCAN single point, 9 runs: from 12 s (12 atoms, 36 k-points, light settings) to 50 s (12 atoms, 4×4×4 k-mesh, spin-polarised) on 4 vCPUs (Intel Xeon), summing to 4.9 min.", "r²SCAN single point, 13 runs (spin-polarised): from 8 s (24 atoms, 18 k-points, light settings) to 64 s (24 atoms, 120 k-points) on 16 vCPUs, summing to 6.2 min.", "r²SCAN relaxation (12 atoms, 4×4×4 k-mesh, spin-polarised, 8 steps): 30 s on 16 vCPUs (AMD EPYC).", "r²SCAN single point with band energies, 3 runs (24 atoms, spin-polarised): from 32 s (24 k-points, bands at 9 k-points) to 1.7 min (120 k-points, bands at 67 k-points) on 16 vCPUs (Intel Xeon), summing to 3.3 min.", "r²SCAN+SOC single point with band energies, 2 runs (24 atoms, 24 k-points): 3.0 min (bands at 9 k-points) and 17 min (with a search for the band edges over many further k-points) on 16 vCPUs (Intel Xeon).", "Together these used 8.4 vCPU-hours."]}}